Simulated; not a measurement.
{"formula": "RbTl2Sn2Cl7", "space_group": "Imm2", "property": "band gap", "method": {"name": "HSE06, without phonons or spin–orbit coupling, but for the values that name the coupling", "program": "dft", "known_error": "In our tests on ten halides of Tl or Pb, HSE06 without spin–orbit coupling missed the measured gap by 0.3 eV on average, either way."}, "notes": ["HSE06's band edges were sought on its k-mesh, at points where the ground state's bands lie at or near their edges, and where its own levels pointed to a narrower gap. So a place that symmetry doesn't fix is usually taken from those bands, and is only rough.", "The change that spin–orbit coupling makes to the gap is from HSE06 made self-consistent with it.", "If this is a halide perovskite, its gap with the coupling is far too narrow: in our tests by 0.5 eV with germanium, and in static cubic cells by 1.1 to 2.1 with tin and 1.5 with lead.", "Coordinates of k are in the reciprocal axes of the conventional cell."], "values": {"band_gap_eV": 2.86, "gap_type": "indirect, but nearly direct", "valence_top_at": "zone-boundary point k = (0.5, 0, 0.5)", "conduction_bottom_at": "near k = (0.37, 0.5, 0.5)", "least_direct_gap_eV": 2.89, "least_direct_gap_at": "zone-boundary point k = (0.5, 0.5, 0.5)", "band_gap_with_spin_orbit_eV": 2.68, "gap_type_with_spin_orbit": "indirect", "least_direct_gap_with_spin_orbit_eV": 2.72}, "structure": {"cell": {"a": 5.5, "b": 23.607, "c": 6.16}, "sites": [["Rb", "2a", 0, 0, 0], ["Tl", "4d", 0, 0.2886, 0.4253], ["Sn", "4d", 0, 0.3906, 0.0239], ["Cl", "2b", 0, 0.5, 0.139], ["Cl", "4d", 0, 0.1029, 0.5246], ["Cl", "4d", 0, 0.268, 0.9018], ["Cl", "4d", 0, 0.4159, 0.6275]], "relaxed_in": "r²SCAN+rVV10", "starting_structure": "a calculated one from the Alexandria database"}, "ground_state": {"method": "r²SCAN+rVV10", "program": "dft", "energy_above_hull_meV_per_atom": 73, "band_gap_eV": 2.47, "band_gap_with_spin_orbit_eV": 2.28, "magnetic_order": "none"}, "notes_on_the_results": {"notes": ["At their nearest, the two edges' k-points lie 0.20 Å⁻¹ apart."]}, "run_times": {"this_property": ["HSE06 single point with band energies, 2 runs (12 atoms): 23 s (9 k-points, bands at 3 k-points) and 33 s (25 k-points, bands at 5 k-points) on 16 vCPUs (Intel Xeon).", "HSE06+SOC single point with band energies (12 atoms, 9 k-points, bands at 3 k-points): 3.8 min on 16 vCPUs (Intel Xeon).", "Together these used 75 vCPU-minutes."]}}